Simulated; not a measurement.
{"formula": "ZrCoBi", "space_group": "F-43m", "property": "effective masses", "method": {"name": "r²SCAN without spin–orbit coupling or phonons, as the bare bands' conductivity masses, averaged over each edge's carriers at 300 K", "program": "The DFT code and BoltzTraP2 26.3.1", "known_error": "We have no test on the edges of a gap that may lie between d levels, whose masses depend strongly on the functional."}, "notes": ["The distance to the next band is the least at one k-point, among the states within 0.1 eV of the edge.", "Spin–orbit coupling on its heavy atoms can change the masses markedly.", "Spin–orbit coupling splits a degenerate valence top, and in our tests on nine cubic crystals made the holes' density-of-states mass 1.8 times lighter."], "caution": "Some of these results are doubtful; see the notes after them.", "values": {"electron_mass_mₑ": 1.4, "electron_density_of_states_mass_mₑ": 3.8, "effective_density_of_conduction_states_at_300_K_per_cm3": 1.9e+20, "conduction_bottom_at": "X", "distance_to_the_next_conduction_band_eV": 0.93, "hole_mass_mₑ": 1.3, "hole_density_of_states_mass_mₑ": 5.5, "effective_density_of_valence_states_at_300_K_per_cm3": 3.2e+20, "valence_top_at": "L", "distance_to_the_next_valence_band_eV": 0.0}, "structure": {"cell": {"a": 6.184}, "sites": [["Zr", "4a", 0, 0, 0], ["Co", "4c", 0.25, 0.25, 0.25], ["Bi", "4b", 0.5, 0.5, 0.5]], "relaxed_in": "r²SCAN", "starting_structure": "a calculated one from the Materials Project"}, "ground_state": {"method": "r²SCAN", "program": "dft", "energy_above_hull_meV_per_atom": 0, "magnetic_order": "none"}, "notes_on_the_results": {"notes": ["Two bands meet at the valence top.", "HSE06 puts the valence top at Γ, so the holes' masses may differ from these.", "The remaining notes are on the crystal's structure and ground state.", "Spin–orbit coupling narrows the gap in r²SCAN little, if at all. In our tests on such compounds of Pb, Bi or Po, that gap was typically 20 to 30% narrower than HSE06's, which may itself be too wide."]}, "run_times": {"this_property": ["r²SCAN single point with band energies, 6 runs (3 atoms, 6×6×6 k-mesh): from 2 s (bands at 60 k-points) to 36 s (bands at 320 k-points) on 4 vCPUs, summing to 79 s.", "BoltzTraP2, band interpolation and Boltzmann transport (3 atoms, 4 bands, 526 irreducible k-points): 50 s on 4 vCPUs (AMD EPYC).", "Together these used 8.6 vCPU-minutes."]}}